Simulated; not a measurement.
{"formula": "V6CoPt", "space_group": "Pm-3", "property": "magnetic moments under pressure", "method": {"name": "r²SCAN, from cells of slightly less and more volume with the shape and atoms relaxed, at 0 K", "program": "dft", "known_error": "In our tests of r²SCAN on three strongly magnetic metals, the net moment's fall with pressure was within 12% of the measured one in two of them, but three times too small in YFe₂, and in 29 crystals whose d ln m/d ln V was 1 or more, another meta-GGA found no magnetic order in half, and typically differed by a factor of two in the rest."}, "notes": ["The values leave out spin–orbit coupling.", "The remaining notes are on the crystal's structure and ground state.", "r²SCAN puts the magnetic metals Cr, Fe and Co too low in energy beside many of their compounds, so one that has been made can seem unstable, most of all where that element is among its competing phases.", "r²SCAN can give a metal moments that are too large, or that the real one lacks, and can choose the wrong order."], "caution": "The crystal's structure or ground state is in some doubt; see the notes after the results.", "structure": {"cell": {"a": 4.71}, "sites": [["V", "6f", 0.244, 0, 0.5], ["Co", "1a", 0, 0, 0], ["Pt", "1b", 0.5, 0.5, 0.5]], "relaxed_in": "r²SCAN", "starting_structure": "a calculated one from the Open Quantum Materials Database"}, "values": {"log_moment_slope_with_log_volume": 5.06, "hydrostatic_bulk_modulus_GPa": 223}, "ground_state": {"method": "r²SCAN", "program": "dft", "energy_above_hull_meV_per_atom": 20, "magnetic_order": "ferromagnetic", "kind_of_order_is_decided_in_this_method": false}, "notes_on_the_results": {"notes": ["With 2% less and more volume (steps of 0.02 in ln V), and the shape and atoms relaxed, in the same magnetic order, the pressure changes by +4.65 and −4.27 GPa, which is a bulk modulus of 223 GPa.", "The integral of the spin density's size, which is 0.20 μB per atom, changes by −10.29% when squeezed and by +9.94% when stretched, so d ln m/d ln V is 5.06. The net moment changes by −0.037 and +0.027 μB per formula unit.", "The remaining notes are on the crystal's structure and ground state.", "The magnetic order is undecided, since the lowest states are too close to rank with confidence."]}, "run_times": {"this_property": ["r²SCAN relaxation in a fixed cell, 3 runs (8 atoms, 864 k-points, spin-polarised): from 10 s (1 step) to 17 s (3 steps) on 16 vCPUs (AMD EPYC), summing to 43 s."]}}